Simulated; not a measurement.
{"fragment": "CH3CH", "formula": "C2H4", "face": "Mo(111)", "about": "Part of a network of reactions for the thermal atomic layer deposition of Mo on itself. The slab was cut from the crystal at rev-vdW-DF2's lattice (a = 3.149 Å), and is 9.7 Å thick, with its lowest 50% of atoms held. In rev-vdW-DF2 its surface energy is 8% above that of the lowest face that was tried, (110). In rev-vdW-DF2's tests of this slab with Cl, CO and an adatom, a finer k-mesh than the energies' moved an energy of adsorption by up to 0.03 eV (1.5%), a wider cell (where the site was the same) by 0.010 eV (0.6%), and more held layers by 0.06 eV (3.7%), where the percentages are of those energies' mean size.", "method": "Plane-wave PAW DFT. rev-vdW-DF2 made the structures and vibrations, from starts that learned potentials proposed, and r²SCAN+rVV10, optB88-vdW and RPBE are single points on those structures. optB88-vdW is close kin to rev-vdW-DF2, so their agreement shows little, and RPBE has no dispersion, so it binds large fragments too weakly. A star marks what is adsorbed. Each fragment is alone in its cell on a clean face, where a film that grows is crowded and rough. Energies are electronic, with no zero-point energy unless they say so. The slab is Mo84, with its lowest 42 atoms held, in a cell of 1.20 nm² by 27.5 Å, with a dipole correction. Its k-mesh is 2×2 shifted for structures and 3×3 shifted for energies, which are extrapolated from a Gaussian smearing of 0.2 eV. Each energy had a search for lower electronic states. rev-vdW-DF2's also tested for a magnet, and the other methods have spin only where it found one. Free molecules and solids were relaxed in rev-vdW-DF2 too, in cells and meshes of their own, and each method has one cutoff for them and the slab. Atoms count as bonded within 1.22 times the sum of their covalent radii plus 0.1 Å, and hollows of different stacking aren't told apart. Wavenumbers are with the slab held still, so by the reduced mass the stretch of a bond to one of its atoms is too low, by up to about half where that atom is much the lighter.", "search": "The learned potential PET-MAD relaxed 40 starts, which were made by docking it at random sites. It then tried 16 changes to the lowest. Another learned potential relaxed 96 more starts. DFT relaxed 5 of the proposed structures.", "known_errors": ["Against 9 binding energies of H, O and small molecules on Ru, Rh and Ir, derived from measurements, the mean absolute error was 0.33 eV (29% of the mean size) in rev-vdW-DF2, 0.49 (43%) in r²SCAN+rVV10, 0.33 (29%) in optB88-vdW and 0.29 (25%) in RPBE. In rev-vdW-DF2, all of them were too strong. RPBE's error is mostly that of NH₃ and two alkanes, which it binds too weakly or not at all. In rev-vdW-DF2, 7 differences between them of over 0.2 eV (0.61 on average) were 25% off, and 100% had the right sign. So rev-vdW-DF2 missed our pass mark (0.2 eV and 25%, with differences under 50% off and 85% right in sign). Trends between faces are barely tested. No measured case had a halogen, a precursor or a large ligand, or was on Mo or a compound.", "A random 75 early fragments were searched again, about three times as hard and from another seed. In rev-vdW-DF2 that found a state over 0.1 eV lower (3% of a mean formation energy) in 6 of them, by at most 0.8 eV. The larger ones among them had had about 50 to 65 starts on PET-MAD, where later ones have 112."], "first_starts_that_became_something_else_on_PET-MAD": {"CHC* + 3 H*": 1}, "formation_energy_eV": {"reaction": "2 CH4(g) → CH3CH* + 2 H2(g)", "rev-vdW-DF2": 1.15, "r²SCAN+rVV10": 1.25, "optB88-vdW": 1.15, "RPBE": 1.85, "range": "0.70 eV, 52% of their mean size (0.10 eV without RPBE)", "signs": "agree"}, "in_rev-vdW-DF2": {"bonded": "C to 3 Mo", "bonds_to_the_slab_Å": {"C1–Mo(s)": [2.14, 2.42, 2.42]}, "own_bonds_Å": {"C1–H2": 1.11, "C1–C3": 1.53, "C3–H4": 1.1, "C3–H5": 1.11, "C3–H6": 1.1}, "bader_charge_e": -0.75, "bader_charges_e": {"C1": -0.7, "H2": -0.01, "C3": 0.03, "H4": -0.01, "H5": -0.06, "H6": -0.01}, "work_function_eV": {"clean": 4.27, "with_it": 4.14}, "d_band_centre_of_the_bonded_atoms_when_clean_eV": -0.13, "largest_move_of_a_slab_atom_Å": 0.16, "wavenumbers_cm-1": "89 96 108 230 277 462 469 886 965 975 1153 1341 1377 1414 2788 2848 2900 2934", "poses_and_their_eV_above_it_on_the_structures_mesh": [["C to 3 Mo", 0.0], ["C to 3 Mo; C to 1 Mo; H to 1 Mo", 0.08], ["C to 3 Mo; C to 1 Mo", 0.11], ["C to 4 Mo; H to 2 Mo; C to 1 Mo", 0.19]], "structure_Å": "C1 0.00 0.00 1.24; H2 -0.70 -0.81 1.53; C3 0.60 0.70 2.46; H4 -0.17 1.18 3.09; H5 1.30 1.51 2.17; H6 1.18 0.02 3.10; Mo(s) 0.58 0.67 -0.71; Mo(s) -1.85 1.04 0.07; Mo(s) 1.30 -1.69 0.07"}, "run_times": ["a search for a fragment's poses with the learned potential PET-MAD (90 atoms): 151 s on 16 vCPUs (AMD EPYC).", "relaxations with a learned potential, and not DFT (90 atoms): 11 s on one shared H100.", "rev-vdW-DF2 relaxation of a slab, 6 runs (84 to 90 atoms): 71 to 354 s each on 16 vCPUs (AMD EPYC, Intel Xeon).", "rev-vdW-DF2 single point on a slab, with a search for lower electronic states, 4 runs (84 to 90 atoms): 73 to 1,139 s each on 16 vCPUs (AMD EPYC, Intel Xeon).", "r²SCAN+rVV10 single point on a slab, with a search for lower electronic states, 2 runs (84 to 90 atoms): 220 to 344 s each on 16 vCPUs (AMD EPYC).", "optB88-vdW single point on a slab, with a search for lower electronic states, 2 runs (84 to 90 atoms): 70 to 93 s each on 16 vCPUs (AMD EPYC).", "RPBE single point on a slab, with a search for lower electronic states, 2 runs (84 to 90 atoms): 80 to 91 s each on 16 vCPUs (AMD EPYC).", "rev-vdW-DF2 force constants of an adsorbate by finite differences in the DFT code (90 atoms): 749 s on 16 vCPUs (AMD EPYC)."]}